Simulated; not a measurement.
{"formula": "BaCa3Au4", "space_group": "P4/mmm", "property": "Bader charges", "method": {"name": "r²SCAN, with Bader's analysis of the density", "program": "our DFT code", "known_error": "In our tests on over 100 crystals, our DFT code's and VASP's mean charges of an element differed by 0.01 e in the median, and by about 0.3 e at most, in perchlorates, where our DFT code's match a calculation with all the electrons."}, "notes": ["A Bader charge is not an oxidation state: in a salt it's usually smaller, and in an alloy it also counts how the atoms share the space.", "Our own script averages the atoms' charges, and gives any maximum of the density on a bond between two like atoms of a non-metal or metalloid to those atoms.", "Electrons between the atoms, as in an electride, count as an atom's unless the density has a maximum there.", "The values leave out spin–orbit coupling."], "values": {"mean_charges_e": {"Ba": 1.17, "Ca": 1.39, "Au": -1.34}, "mean_basin_volumes_Å3": {"Ba": 25.6, "Ca": 14.4, "Au": 34.1}}, "structure": {"cell": {"a": 5.291, "c": 7.336}, "sites": [["Ba", "1a", 0, 0, 0], ["Ca", "1b", 0, 0, 0.5], ["Ca", "1c", 0.5, 0.5, 0], ["Ca", "1d", 0.5, 0.5, 0.5], ["Au", "4i", 0, 0.5, 0.2778]], "relaxed_in": "r²SCAN", "starting_structure": "a calculated one from the Alexandria database"}, "ground_state": {"method": "r²SCAN", "program": "our DFT code", "energy_above_hull_meV_per_atom": 72, "magnetic_order": "none"}, "run_times": {"this_property": ["Our DFT code, r²SCAN single point with Bader charges (8 atoms, 490 k-points): 51 s on 4 vCPUs (Intel Xeon)."]}}